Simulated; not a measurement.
{"reaction": "Rh(Me-amd)3 + H2 → RhH(Me-amd)2 + HMe-amd", "what": "Exchange of Me-amd in tris(N,N'-dimethylacetamidinato)rhodium with H2, in the gas", "ligands": {"Me-amd": "N,N'-dimethylacetamidinato"}, "about": "Each species is calculated as one uncharged molecule in vacuum, in its lowest form found, whatever its form in a real solid, liquid or vapour. Molecules are chosen to fill series, and some have never been made.", "series": ["Exchange of X in RhX3 with H2, in the gas"], "method": {"program": "The DFT code, in Gaussian basis sets, with all electrons and scalar relativity (X2C).", "structures": "Shapes, conformers and spins were searched with the learned potential OrbMol-v2. The lowest few of each spin were then relaxed in PBE0-D3(BJ), which also gave the harmonic vibrations. That used x2c-TZVPPall on C and H, and the energies' basis on other atoms.", "energies": "Single points on those structures, each with a search for lower electronic states, in x2c-TZVPPall (quadruple zeta from K on) with added diffuse functions, and with no counterpoise correction. Open shells are unrestricted, and so is a singlet where that lowers it. Each species has the spin that is lowest in ωB97M-V, which is the main method. ωB97M(2) is a double hybrid. Its second-order term can fail badly for a partly filled d shell, above all in the first row.", "thermal_terms": "An ideal gas at 1 bar, of rigid rotors with PBE0-D3(BJ)'s unscaled harmonic vibrations. The entropy of modes under about 100 cm⁻¹ is damped by Grimme's formula. Only one conformer counts, so entropies and free energies of floppy molecules are rough. All the methods share these terms, and the spin–orbit shift.", "charges_and_bond_orders": "Intrinsic charges and spin populations come from the DFT code's own form of intrinsic atomic orbitals, and bond orders are Wiberg–Mayer indices in similar orbitals.", "spin_orbit_coupling": "Its shift is that of self-consistent two-component PBE0, in a triple-zeta basis with spin–orbit core potentials on heavy atoms. A light degenerate radical has its first-order lowering instead, and a free F, Cl or Br atom has its hydride's shift plus that lowering (an atom's from the DFT code's built-in PBE atom)."}, "check_against_measurements": "This reaction counts as unchecked, as the check had too few cases like it. On 30 measured exchange enthalpies (nearly all the mean, per ligand, of replacing all of a centre's halides, methyls or hydrides with HF or water), ωB97M-V is off by a mean of 5 kJ/mol (11%), and passes the marks that were set beforehand.", "check_of_the_search": "Of 139 random reactions that were searched again, with 2.5 times the effort and other random starts, 0 of 263 species and 2 of 32 saddles came out over 4 kJ/mol lower. The largest fall in a barrier was 41 kJ/mol (13%). The reaction enthalpies moved by a mean of 0.1 kJ/mol (0.04%). That leaves out 1 whose repeat hadn't ended.", "products_less_reactants": {"enthalpy_at_298_K_kJ_per_mol": {"ωB97M-V": 31.6, "PBE0-D3(BJ)": 33.1, "r²SCAN-D4": 48.3, "ωB97M(2)": 50.6}, "agreement": "The 4 values agree on its sign. They span 19 kJ/mol, or 60% of ωB97M-V's.", "its_parts_kJ_per_mol": {"ωB97M-V electronic energy": 17.3, "spin–orbit shift": 0.3, "PBE0-D3(BJ) zero-point energy": 21.2, "heating to 298 K": -7.1}, "PBE0-D3(BJ)_entropy_at_298_K_J_per_mol_K": 71, "ωB97M-V_Gibbs_energy_at_1_bar_kJ_per_mol": {"298 K": 11, "500 K": -6, "700 K": -22}, "D3(BJ)_dispersion's_part_of_PBE0's_value_kJ_per_mol": 31.1}, "barrier": {"path": "One step, in the reactant's spin, in which one molecule of the co-reactant binds to the centre, and passes a hydrogen to the leaving ligand's donor atom. No other mechanism was searched, and one may be faster. Oxidative addition followed by reductive elimination, a common path on a centre with d electrons to spare, wasn't searched.", "search": "It's the lowest found in 32 tries with the learned potential OrbMol-v2, refined in PBE0-D3(BJ). Only the potential's own saddle, which lies close by, was followed downhill to both sides.", "check_against_measurements": "This kind of step is unchecked, as the check had no such case. A check on 9 measured activation energies (of β-hydride elimination from alkyls of B, Al and Ga, and of the decay of SiH4, Si2H6 and GeH4) missed its marks, as only 5 gave a saddle in PBE0. With ωB97M-V added for such saddles, 9 of the same cases give one, and ωB97M-V is off by a mean of 10 kJ/mol (6.3%), and most on Si2H6, whose saddle lies under its products. Its changes between like molecules are 83% off, and too few are clear for a verdict.", "from_the_separate_reactants_to_the_saddle_without_tunnelling": {"enthalpy_at_298_K_kJ_per_mol": {"ωB97M-V": 85.3, "PBE0-D3(BJ)": 87.9, "r²SCAN-D4": 84.9, "ωB97M(2)": 93.3}, "agreement": "The 4 values agree on its sign. They span 8 kJ/mol, or 10% of ωB97M-V's.", "its_parts_kJ_per_mol": {"ωB97M-V electronic energy": 82.2, "spin–orbit shift": -0.3, "PBE0-D3(BJ) zero-point energy": 11.4, "heating to 298 K": -8.0}, "PBE0-D3(BJ)_entropy_at_298_K_J_per_mol_K": -129, "ωB97M-V_Gibbs_energy_at_1_bar_kJ_per_mol": {"298 K": 124, "500 K": 147, "700 K": 170}, "D3(BJ)_dispersion's_part_of_PBE0's_value_kJ_per_mol": -7.7}, "saddle_in_PBE0-D3(BJ)": {"imaginary_wavenumber_cm⁻¹": 360, "breaking": [{"bond": "H–H", "length_Å": 0.771, "order": 0.88}, {"bond": "Rh–N", "length_Å": 2.795, "order": 0.07}], "forming": [{"bond": "N–H", "length_Å": 2.071, "order": 0.05}, {"bond": "Rh–H", "length_Å": 2.327, "order": 0.04}], "moving_hydrogen's_intrinsic_charge_e": 0.03, "centre's_intrinsic_charge_e": 1.0, "atoms_Å": "Rh 0.000 0.000 0.000; C -1.764 -1.647 3.406; N -1.229 -0.804 2.378; C -1.020 0.463 2.586; C -1.392 1.186 3.853; N -0.431 1.154 1.606; C -0.328 2.582 1.658; H -1.896 -2.655 3.003; H -1.105 -1.744 4.282; H -2.750 -1.331 3.778; H -1.892 0.526 4.557; H -0.503 1.595 4.339; H -2.054 2.028 3.639; H -1.293 3.093 1.517; H 0.094 2.940 2.604; H 0.339 2.917 0.865; C 2.477 1.314 -1.239; N 1.097 1.373 -0.874; C 0.104 1.883 -1.605; C 0.294 2.929 -2.651; N -1.010 1.315 -1.232; C -2.341 1.630 -1.632; H 2.704 0.429 -1.843; H 2.762 2.204 -1.808; H 3.093 1.277 -0.340; H 1.028 3.665 -2.324; H -0.639 3.445 -2.869; H 0.659 2.479 -3.578; H -2.943 1.916 -0.763; H -2.381 2.447 -2.357; H -2.822 0.757 -2.084; C 0.323 -2.088 -2.516; N 0.742 -1.437 -1.316; C 1.427 -2.026 -0.345; C 2.089 -3.359 -0.452; N 1.396 -1.276 0.736; C 1.922 -1.595 2.024; H 1.096 -2.749 -2.923; H 0.101 -1.339 -3.279; H -0.587 -2.691 -2.379; H 1.349 -4.155 -0.328; H 2.849 -3.484 0.317; H 2.553 -3.487 -1.430; H 1.240 -2.229 2.601; H 2.896 -2.092 1.961; H 2.056 -0.671 2.588; H -1.729 -1.528 -0.303; H -1.723 -1.406 0.459"}}, "rates": {"method": "Transition-state theory for this one path, with no tunnelling or recrossing, for a free precursor molecule in 100 Pa of the co-reactant. It's capped where the step or its reverse would outrun the collisions of hard spheres 5 Å across. Oxidative addition followed by reductive elimination, a common path on a centre with d electrons to spare, wasn't searched. It's the forward rate alone, in the high-pressure limit, so a small molecule at a reactor's pressure can be far slower, and a surface far faster. The rates aren't checked against measurements, and an error of 10 kJ/mol changes one 8-fold at 300 °C. The methods share their entropies, whose error can be tenfold too, and isn't in the spread.", "200 °C": {"log10_of_the_rate_per_s": {"ωB97M-V": -5.9, "PBE0-D3(BJ)": -6.2, "r²SCAN-D4": -5.9, "ωB97M(2)": -6.8}, "spread_across_methods_in_powers_of_ten": 0.9, "in_ωB97M-V": {"set_by": "the saddle", "ΔH_kJ_per_mol": 84, "log10_of_the_prefactor_of_exp(−ΔH/RT)_per_s": 3.4}}, "300 °C": {"log10_of_the_rate_per_s": {"ωB97M-V": -4.1, "PBE0-D3(BJ)": -4.3, "r²SCAN-D4": -4.1, "ωB97M(2)": -4.8}, "spread_across_methods_in_powers_of_ten": 0.8, "in_ωB97M-V": {"set_by": "the saddle", "ΔH_kJ_per_mol": 84, "log10_of_the_prefactor_of_exp(−ΔH/RT)_per_s": 3.6}}, "400 °C": {"log10_of_the_rate_per_s": {"ωB97M-V": -2.8, "PBE0-D3(BJ)": -3.0, "r²SCAN-D4": -2.8, "ωB97M(2)": -3.4}, "spread_across_methods_in_powers_of_ten": 0.6, "in_ωB97M-V": {"set_by": "the saddle", "ΔH_kJ_per_mol": 84, "log10_of_the_prefactor_of_exp(−ΔH/RT)_per_s": 3.7}}}, "species": [{"species": "Rh(Me-amd)3", "name": "tris(N,N'-dimethylacetamidinato)rhodium", "formula": "C12H27N6Rh", "spin": "singlet", "spins_tried": ["singlet", "triplet", "quintet"], "starts_relaxed": {"by the learned potential": 46, "by DFT, until clearly higher": 5}, "in_PBE0-D3(BJ)": {"bonds_to_the_centre": [{"ligand": "Me-amd", "count": 3, "binds": "by 2 of its 2 possible donor atoms", "distances_Å": {"Rh–N": [2.046, 2.053]}, "sum_of_those_bonds'_orders": 0.89, "ligand's_intrinsic_charge_e": -0.33}], "angles_degrees": {"N–Rh–N": [63, 90, 104, 105, 163, 164]}, "centre's_charge_e": {"intrinsic": 0.99, "Bader": 1.21}, "dipole_moment_D": 0.24, "highest_filled_level_eV": -4.59, "orbital_gap_eV": 4.32, "zero_point_energy_kJ_per_mol": 1033.8, "entropy_at_298_K_J_per_mol_K": 736, "strongest_harmonic_infrared_bands_[cm⁻¹,km/mol]": [[1431, 245], [1597, 267], [1637, 625], [2977, 386], [3046, 255]], "atoms_Å": "Rh 0.000 0.000 0.000; C -1.901 -1.780 1.933; N -1.341 -0.563 1.449; C -1.168 0.543 2.153; C -1.804 0.810 3.480; N -0.341 1.339 1.509; C 0.015 2.684 1.804; H -2.417 -2.300 1.123; H -1.134 -2.468 2.319; H -2.626 -1.613 2.737; H -1.331 0.204 4.256; H -1.714 1.856 3.765; H -2.863 0.549 3.456; H -0.434 3.047 2.734; H 1.101 2.784 1.900; H -0.298 3.357 0.998; C 2.345 0.986 -1.999; N 1.054 1.063 -1.402; C -0.035 1.558 -1.967; C -0.041 2.406 -3.198; N -1.089 1.164 -1.285; C -2.448 1.552 -1.442; H 2.509 0.028 -2.511; H 2.512 1.784 -2.730; H 3.117 1.073 -1.230; H 0.766 3.138 -3.163; H -0.983 2.939 -3.310; H 0.106 1.789 -4.087; H -3.081 0.682 -1.647; H -2.830 2.014 -0.524; H -2.592 2.266 -2.259; C 0.034 -2.235 -2.345; N 0.355 -1.720 -1.059; C 1.218 -2.188 -0.180; C 1.907 -3.514 -0.233; N 1.373 -1.303 0.789; C 1.984 -1.542 2.053; H 0.426 -1.592 -3.144; H -1.051 -2.280 -2.477; H 0.428 -3.243 -2.509; H 1.485 -4.192 0.513; H 2.970 -3.401 -0.014; H 1.806 -3.980 -1.210; H 1.249 -1.809 2.826; H 2.724 -2.349 2.011; H 2.496 -0.640 2.397"}}, {"species": "H2", "name": "hydrogen", "formula": "H2", "smiles": "[H][H]", "spin": "singlet"}, {"species": "RhH(Me-amd)2", "name": "bis(N,N'-dimethylacetamidinato)hydridorhodium", "formula": "C8H19N4Rh", "spin": "singlet", "spins_tried": ["singlet", "triplet", "quintet"], "starts_relaxed": {"by the learned potential": 46, "by DFT, until clearly higher": 5}, "in_PBE0-D3(BJ)": {"bonds_to_the_centre": [{"ligand": "H", "count": 1, "distances_Å": {"Rh–H": 1.494}, "bond_order": 0.92, "relaxed_force_constant_N_per_m": 318, "ligand's_intrinsic_charge_e": 0.0}, {"ligand": "Me-amd", "count": 2, "binds": "by 2 of its 2 possible donor atoms", "distances_Å": {"Rh–N": [2.049, 2.052]}, "sum_of_those_bonds'_orders": 0.87, "ligand's_intrinsic_charge_e": -0.35}], "angles_degrees": {"H–Rh–N": [91], "N–Rh–N": [63, 117, 178]}, "centre's_charge_e": {"intrinsic": 0.7, "Bader": 0.87}, "dipole_moment_D": 0.25, "highest_filled_level_eV": -4.71, "orbital_gap_eV": 3.98, "zero_point_energy_kJ_per_mol": 708.7, "entropy_at_298_K_J_per_mol_K": 577, "strongest_harmonic_infrared_bands_[cm⁻¹,km/mol]": [[1267, 159], [1437, 216], [1618, 624], [2990, 344], [3052, 166]], "atoms_Å": "Rh 0.000 0.000 0.000; H -0.851 0.285 -1.194; C 0.482 3.207 0.203; N 0.848 1.863 -0.100; C 1.785 1.485 -0.953; C 2.761 2.399 -1.617; N 1.701 0.180 -1.134; C 2.424 -0.601 -2.081; H -0.343 3.563 -0.429; H 0.146 3.279 1.240; H 1.316 3.906 0.080; H 2.315 2.849 -2.507; H 3.053 3.207 -0.946; H 3.658 1.865 -1.923; H 3.358 -0.123 -2.396; H 2.683 -1.572 -1.651; H 1.832 -0.797 -2.985; C -0.671 -3.145 -0.476; N -0.809 -1.879 0.163; C -1.817 -1.472 0.911; C -2.974 -2.308 1.353; N -1.654 -0.191 1.194; C -2.620 0.662 1.805; H -1.277 -3.924 -0.001; H -0.960 -3.101 -1.534; H 0.371 -3.474 -0.441; H -3.298 -2.021 2.353; H -3.821 -2.172 0.676; H -2.717 -3.365 1.363; H -2.119 1.425 2.405; H -3.299 0.116 2.469; H -3.235 1.188 1.062"}}, {"species": "HMe-amd", "name": "N,N'-dimethylacetamidine", "formula": "C4H10N2", "smiles": "CN=C(C)NC", "spin": "singlet"}], "run_times": ["search over shapes, conformers and spins, with the learned potential OrbMol-v2, 4 runs (2 to 46 atoms): 10 to 1,236 s each on 4 vCPUs (AMD EPYC).", "PBE0-D3(BJ) relaxations and vibrations, in the DFT code (46 atoms): 1,622 s on 32 vCPUs (AMD EPYC).", "single points in four functionals, with PBE0's charges and bond orders, in the DFT code, 2 runs (46 to 48 atoms): 361 to 624 s each on 32 vCPUs (AMD EPYC).", "PBE0-D3(BJ) relaxations and vibrations, in the DFT code, 2 runs (2 to 16 atoms): 3 to 44 s each on 4 vCPUs (AMD EPYC).", "single points in four functionals, with PBE0's charges and bond orders, in the DFT code, 2 runs (2 to 16 atoms): 10 to 51 s each on 4 vCPUs (AMD EPYC).", "PBE0-D3(BJ) relaxations and vibrations, in the DFT code (32 atoms): 837 s on 16 vCPUs (AMD EPYC).", "single points in four functionals, with PBE0's charges and bond orders, in the DFT code (32 atoms): 434 s on 16 vCPUs (AMD EPYC).", "PBE0 single points without and with spin–orbit coupling, in the DFT code, 3 runs (32 to 48 atoms): 39 to 109 s each on 16 vCPUs (AMD EPYC).", "PBE0 single points without and with spin–orbit coupling, in the DFT code, 2 runs (2 to 16 atoms): 3 to 6 s each on 4 vCPUs (AMD EPYC).", "search for the saddle point, with the learned potential OrbMol-v2 (48 atoms): 2,350 s on 4 vCPUs (AMD EPYC).", "PBE0-D3(BJ) saddle search and vibrations, in the DFT code (48 atoms): 599 s on 32 vCPUs (AMD EPYC)."]}